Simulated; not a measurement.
{"step": "CH3C(C)C(CH)CH3* → CH3C(C)C(C)CH3* + H*", "face": "Ru(0001)", "about": "Part of a network of reactions for the thermal atomic layer deposition of Ru on itself. The slab was cut from the crystal at rev-vdW-DF2's lattice (a = 2.711, c = 4.276 Å), and is 6.4 Å thick, with its lowest 50% of atoms held. In rev-vdW-DF2's tests of this slab with Cl, CO and an adatom, a finer k-mesh than the energies' moved an energy of adsorption by up to 0.01 eV (0.5%), a wider cell (where the site was the same) by 0.01 eV (0.6%), and more held layers by 0.07 eV (3.3%), where the percentages are of those energies' mean size.", "method": "Plane-wave PAW DFT in our DFT code. rev-vdW-DF2 made the structures and vibrations, from starts that learned potentials proposed, and r²SCAN+rVV10, optB88-vdW and RPBE are single points on those structures. optB88-vdW is close kin to rev-vdW-DF2, so their agreement shows little, and RPBE has no dispersion, so it binds large fragments too weakly. A star marks what is adsorbed. Each fragment is alone in its cell on a clean face, where a film that grows is crowded and rough. Energies are electronic, with no zero-point energy unless they say so. The slab is Ru64, with its lowest 32 atoms held, in a cell of 1.02 nm² by 25 Å, with a dipole correction. Its k-mesh is 2×2 shifted for structures and 3×3 shifted for energies, which are extrapolated from a Gaussian smearing of 0.2 eV. Each energy had a search for lower electronic states. rev-vdW-DF2's also tested for a magnet, and the other methods have spin only where it found one. Wavenumbers are with the slab held still, so by the reduced mass the stretch of a bond to one of its atoms is too low, by up to about half where that atom is much the lighter. Reactants and products are each at their lowest found, and apart, from runs that aren't among those timed here. Atoms count as bonded within 1.22 times the sum of their covalent radii plus 0.1 Å, and hollows of different stacking aren't told apart.", "search": "The learned potential PET-MAD began 18 scans and 40 guesses with the bonds half made, and refined the lowest, which it also tried at 24 other places. Another learned potential climbed from 32 copies of the lowest tops. DFT tried 1 of the lowest paths, and a lower one may exist. Moves between sites and conformers are taken to be faster than the step. One calculator jumped between all these structures, which is the likely cause of any warning on its trajectory's energy.", "known_errors": ["Against 15 barriers of small molecules on Ru, Rh, Ir and NiAl, derived from measurements (three are those of functionals that match molecular beams, one of them RPBE), the mean absolute error was 0.41 eV (46% of the mean size) in rev-vdW-DF2, 0.50 (55%) in r²SCAN+rVV10, 0.35 (39%) in optB88-vdW and 0.16 (18%) in RPBE. On average rev-vdW-DF2 put the 7 from the gas 0.56 eV (77%) too low, the 5 splittings on the surface 0.29 eV (31%) too low and the 3 recombinations 0.28 eV (22%) too high. In rev-vdW-DF2, 29 differences between them of over 0.2 eV (0.87 on average) were 58% off, and 86% had the right sign. So rev-vdW-DF2 missed our pass mark (0.2 eV and 25%, with differences under 50% off and 85% right in sign). RPBE met it. Trends between faces are barely tested. No measured case had a halogen, a precursor or a large ligand, or was on Mo or a silicide.", "A random 162 steps were searched again on PET-MAD alone, about three times as hard and from another seed. In rev-vdW-DF2 its top was over 0.1 eV lower (about 14% of a typical barrier) in 24, and that much higher in 11. Only 10 of the lower ones were converged saddles that lead to the products, and those were at most 0.5 eV lower.", "As a test of the program alone, VASP made r²SCAN+rVV10 single points on the same structures for 1099 steps of smaller fragments without spin. Its barriers differed from our DFT code's by a mean 0.004 eV (0.6% of their mean size), and by at most 0.03."], "outcome": "The top is a saddle that was converged on DFT's forces, with a negative curvature along its mode. DFT relaxations from its two sides gave the structures before and after it. Those could stop at 0.05 eV/Å, so either may be a shelf and no true minimum.", "top_above_the_reactants_eV": {"rev-vdW-DF2": 0.3, "r²SCAN+rVV10": 0.31, "optB88-vdW": 0.33, "RPBE": 0.3, "range": "0.03 eV, 10% of their mean size (0.03 eV without RPBE)"}, "reaction_energy_eV": {"rev-vdW-DF2": -0.27, "r²SCAN+rVV10": -0.29, "optB88-vdW": -0.24, "RPBE": -0.27, "range": "0.05 eV, 19% of their mean size (0.05 eV without RPBE)", "signs": "agree"}, "rates": {"about": "By transition-state theory, at kT/h over the highest in free energy of the top and the two sides, with no tunnelling, diffusion or count of equivalent paths. Where two fragments meet, a constant is per site, and is to be multiplied by both coverages. The adsorbate's atoms vibrate harmonically on a rigid slab, with imaginary modes and those under 50 cm⁻¹ raised to that, which understates the entropy of what is loosely bound.", "°C": [200, 300, 400], "forward": {"rev-vdW-DF2_zero_point_change_to_the_top_eV": -0.11, "rev-vdW-DF2_prefactor_over_the_top_at_300_°C_per_s": "9.8e+12", "log10_rate_constant_per_s": {"rev-vdW-DF2": [11.0, 11.4, 11.7], "r²SCAN+rVV10": [10.9, 11.3, 11.6], "optB88-vdW": [10.6, 11.1, 11.4], "RPBE": [11.0, 11.4, 11.7], "range": [0.4, 0.3, 0.3], "range_without_RPBE": [0.4, 0.3, 0.3]}}, "backward": {"rev-vdW-DF2_zero_point_change_to_the_top_eV": -0.02, "rev-vdW-DF2_prefactor_over_the_top_at_300_°C_per_s": "1.1e+13", "log10_rate_constant_per_s": {"rev-vdW-DF2": [7.2, 8.2, 9.0], "r²SCAN+rVV10": [6.8, 8.0, 8.8], "optB88-vdW": [7.2, 8.2, 9.0], "RPBE": [7.1, 8.2, 9.0], "range": [0.4, 0.2, 0.2], "range_without_RPBE": [0.4, 0.2, 0.2]}}}, "in_rev-vdW-DF2": {"apart": {"CH3C(C)C(CH)CH3*": "C to 3 Ru (×2); C to 1 Ru (×2)", "CH3C(C)C(C)CH3*": "C to 3 Ru (×2); C to 1 Ru (×2)", "H*": "H to 3 Ru"}, "along_the_path": {"before": {"eV_against_the_top_on_the_structures_mesh": -0.31, "parting_C8–H9_Å": 1.15, "bonded": "C to 3 Ru (×2); C to 1 Ru (×2)"}, "top": {"eV_against_the_top_on_the_structures_mesh": 0.0, "parting_C8–H9_Å": 1.59, "bonded": "C to 3 Ru (×2); C to 1 Ru (×2); H to 1 Ru"}, "after": {"eV_against_the_top_on_the_structures_mesh": -0.58, "parting_C8–H9_Å": 3.19, "bonded": "C to 3 Ru (×2); C to 1 Ru (×2); H to 3 Ru"}}, "at_the_top": {"bonds_to_the_slab_Å": {"C1–Ru(s)": [2.02, 2.02, 2.08], "C2–Ru(s)": [2.36], "C7–Ru(s)": [2.38], "C8–Ru(s)": [2.01, 2.02, 2.1], "H9–Ru(s)": [1.68]}, "own_bonds_Å": {"C1–C2": 1.43, "C2–C3": 1.5, "C2–C7": 1.49, "C7–C8": 1.43, "C7–C10": 1.5}, "bader_charge_e": -0.9, "bader_charges_e": {"C1": -0.5, "C2": -0.05, "C3": 0.04, "C7": -0.04, "C8": -0.44, "C10": 0.03}, "work_function_eV": {"clean": 5.3, "with_it": 4.57}, "d_band_centre_of_the_bonded_atoms_when_clean_eV": -1.46, "largest_move_of_a_slab_atom_Å": 0.14, "wavenumbers_cm-1": "814i 111 126 140 198 224 255 285 316 318 378 402 487 522 572 588 621 773 959 965 987 1004 1074 1216 1274 1335 1347 1356 1412 1426 1427 1435 1791 2915 2917 2981 2984 3023 3026", "structure_Å": "C1 0.00 0.00 1.32; C2 -1.11 0.01 2.22; C3 -1.31 -1.00 3.31; H4 -0.74 -1.92 3.10; H5 -0.96 -0.59 4.28; H6 -2.37 -1.27 3.43; C7 -1.84 1.31 2.25; C8 -1.28 2.26 1.34; H9 -1.49 3.77 1.81; C10 -2.80 1.63 3.35; H11 -2.28 1.64 4.33; H12 -3.26 2.62 3.19; H13 -3.61 0.89 3.41; Ru(s) -1.41 -0.85 0.05; Ru(s) 1.38 -0.85 0.12; Ru(s) 0.08 1.57 0.04; Ru(s) -2.74 1.47 0.05; Ru(s) -1.36 3.89 0.14"}}, "run_times": ["a search for a fragment's poses with the learned potential PET-MAD (77 atoms): 273 s on 16 vCPUs (AMD EPYC).", "a search for a step's saddles with the learned potential PET-MAD (77 atoms): 660 s on 16 vCPUs (AMD EPYC).", "rev-vdW-DF2 search for a saddle and its ends in our DFT code, with the learned potential PET-MAD choosing the steps (77 atoms): 368 s on 16 vCPUs (AMD EPYC).", "rev-vdW-DF2 relaxation of a slab in our DFT code (64 atoms): 29 s on 16 vCPUs (AMD EPYC).", "rev-vdW-DF2 single point on a slab in our DFT code, with a search for lower electronic states, 3 runs (64 to 77 atoms): 18 to 331 s each on 16 vCPUs (AMD EPYC).", "r²SCAN+rVV10 single point on a slab in our DFT code, with a search for lower electronic states, 2 runs (64 to 77 atoms): 115 to 174 s each on 16 vCPUs (AMD EPYC).", "optB88-vdW single point on a slab in our DFT code, with a search for lower electronic states, 2 runs (64 to 77 atoms): 35 to 58 s each on 16 vCPUs (AMD EPYC).", "RPBE single point on a slab in our DFT code, with a search for lower electronic states, 2 runs (64 to 77 atoms): 31 to 42 s each on 16 vCPUs (AMD EPYC).", "searches for saddles and their ends with a learned potential, and not DFT (77 atoms): 17 s on one shared H100.", "rev-vdW-DF2 force constants of an adsorbate by finite differences in our DFT code, 3 runs (77 atoms): 275 to 402 s each on 16 vCPUs (AMD EPYC)."]}